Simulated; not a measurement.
{"step": "Ta(cyclo[CCHCHCHCH])(CO)4* → Ta(CO)4* + cyclo[CCHCHCHCH]*", "face": "ε-TaN(10-11)", "about": "Part of a network of reactions for the thermal atomic layer deposition of TaN on itself. The slab was cut from the crystal at rev-vdW-DF2's lattice (a = 5.210, c = 2.913 Å), and is 9.2 Å thick, with its lowest 58% of atoms held and N outermost. In rev-vdW-DF2 it had the lowest surface energy of 12 endings with the film's own formula, of 4 low-index faces that aren't polar, each in its smallest cell. In rev-vdW-DF2's tests of this slab with Cl, CO and an adatom, a finer k-mesh than the energies' moved an energy of adsorption by up to 0.02 eV (0.7%), a wider cell (where the site was the same) by 0.006 eV (0.3%), and more held layers by 0.03 eV (1.1%), where the percentages are of those energies' mean size. Vibrations are taken on a rigid slab, so by the reduced mass the stretch of a bond to one of its N, other than H's, can be a quarter or more too low. The film is taken to be this form of the crystal, though it may grow in another, or be amorphous.", "method": "Plane-wave PAW DFT in our DFT code. rev-vdW-DF2 made the structures and vibrations, from starts that learned potentials proposed, and r²SCAN+rVV10, optB88-vdW and RPBE are single points on those structures. optB88-vdW is close kin to rev-vdW-DF2, so their agreement shows little, and RPBE has no dispersion, so it binds large fragments too weakly. A star marks what is adsorbed. Each fragment is alone in its cell on a clean face, where a film that grows is crowded and rough. Energies are electronic, with no zero-point energy unless they say so. The slab is Ta84N84, with its lowest 98 atoms held, in a cell of 1.96 nm² by 27.5 Å, with a dipole correction. Its k-mesh is 2×2 shifted for structures and 2×2 shifted for energies, which are extrapolated from a Gaussian smearing of 0.2 eV. Each energy had a search for lower electronic states. rev-vdW-DF2's also tested for a magnet, and the other methods have spin only where it found one. Wavenumbers are with the slab held still, so by the reduced mass the stretch of a bond to one of its atoms is too low, by up to about half where that atom is much the lighter. Reactants and products are each at their lowest found, and apart, from runs that aren't among those timed here. Atoms count as bonded within 1.22 times the sum of their covalent radii plus 0.1 Å, and hollows of different stacking aren't told apart.", "search": "The learned potential PET-MAD began 32 scans, and refined the lowest, which it also tried at 24 other places. Another learned potential climbed from 32 copies of the lowest tops. A second search began from a low pose of Ta(cyclo[CCHCHCHCH])(CO)4* that DFT had relaxed. DFT tried 4 of the lowest paths, and a lower one may exist. Moves between sites and conformers are taken to be faster than the step. One calculator jumped between all these structures, which is the likely cause of any warning on its trajectory's energy.", "known_errors": ["Against 15 barriers of small molecules on Ru, Rh, Ir and NiAl, derived from measurements (three are those of functionals that match molecular beams, one of them RPBE), the mean absolute error was 0.41 eV (46% of the mean size) in rev-vdW-DF2, 0.50 (55%) in r²SCAN+rVV10, 0.35 (39%) in optB88-vdW and 0.16 (18%) in RPBE. On average rev-vdW-DF2 put the 7 from the gas 0.56 eV (77%) too low, the 5 splittings on the surface 0.29 eV (31%) too low and the 3 recombinations 0.28 eV (22%) too high. In rev-vdW-DF2, 29 differences between them of over 0.2 eV (0.87 on average) were 58% off, and 86% had the right sign. So rev-vdW-DF2 missed our pass mark (0.2 eV and 25%, with differences under 50% off and 85% right in sign). RPBE met it. Trends between faces are barely tested. No measured case had a halogen, a precursor or a large ligand, or was on Mo or a silicide.", "In all 26 whole reactions that were checked against tabulated enthalpies (of metal halides, carbonyls and RuO₄), all four methods put the way from the gaseous precursor to the film too far uphill, by a mean 1.6 to 1.9 eV a molecule (47% to 57% of the mean size). Their spread doesn't show this error, and how it's shared among the steps is unknown.", "A random 162 steps were searched again on PET-MAD alone, about three times as hard and from another seed. In rev-vdW-DF2 its top was over 0.1 eV lower (about 14% of a typical barrier) in 24, and that much higher in 11. Only 10 of the lower ones were converged saddles that lead to the products, and those were at most 0.5 eV lower.", "As a test of the program alone, VASP made r²SCAN+rVV10 single points on the same structures for 1099 steps of smaller fragments without spin. Its barriers differed from our DFT code's by a mean 0.004 eV (0.6% of their mean size), and by at most 0.03."], "outcome": "The top is a saddle that was converged on DFT's forces, with a negative curvature along its mode. DFT relaxations from its two sides gave the structures before and after it. Those could stop at 0.05 eV/Å, so either may be a shelf and no true minimum.", "top_above_the_reactants_eV": {"rev-vdW-DF2": 0.43, "r²SCAN+rVV10": 0.5, "optB88-vdW": 0.52, "RPBE": 0.51, "range": "0.09 eV, 18% of their mean size (0.09 eV without RPBE)"}, "reaction_energy_eV": {"rev-vdW-DF2": -1.35, "r²SCAN+rVV10": -1.45, "optB88-vdW": -1.34, "RPBE": -1.53, "range": "0.19 eV, 13% of their mean size (0.11 eV without RPBE)", "signs": "agree"}, "rates": {"about": "By transition-state theory, at kT/h over the highest in free energy of the top and the two sides, with no tunnelling, diffusion or count of equivalent paths. Where two fragments meet, a constant is per site, and is to be multiplied by both coverages. The adsorbate's atoms vibrate harmonically on a rigid slab, with imaginary modes and those under 50 cm⁻¹ raised to that, which understates the entropy of what is loosely bound.", "°C": [200, 300, 400], "forward": {"rev-vdW-DF2_zero_point_change_to_the_top_eV": -0.02, "rev-vdW-DF2_prefactor_over_the_top_at_300_°C_per_s": "2.6e+12", "log10_rate_constant_per_s": {"rev-vdW-DF2": [8.0, 8.8, 9.4], "r²SCAN+rVV10": [7.4, 8.3, 8.9], "optB88-vdW": [7.1, 8.0, 8.7], "RPBE": [7.2, 8.1, 8.8], "range": [0.9, 0.8, 0.7], "range_without_RPBE": [0.9, 0.8, 0.7]}}, "backward": {"rev-vdW-DF2_zero_point_change_to_the_top_eV": -0.05, "rev-vdW-DF2_prefactor_over_the_top_at_300_°C_per_s": "3.0e+12", "log10_rate_constant_per_s": {"rev-vdW-DF2": [-6.0, -2.8, -0.5], "r²SCAN+rVV10": [-7.7, -4.1, -1.6], "optB88-vdW": [-6.9, -3.5, -1.1], "RPBE": [-8.8, -5.1, -2.4], "range": [2.8, 2.3, 1.9], "range_without_RPBE": [1.7, 1.3, 1.1]}}}, "in_rev-vdW-DF2": {"apart": {"Ta(cyclo[CCHCHCHCH])(CO)4*": "Ta to 2 N and 3 Ta; C to 1 Ta (×5); C to 2 Ta (×2); O to 2 Ta; O to 1 Ta", "Ta(CO)4*": "Ta to 2 N and 4 Ta; C to 2 Ta (×2); O to 1 Ta; O to 2 Ta", "cyclo[CCHCHCHCH]*": "C to 2 Ta (×2); C to 1 Ta (×3)"}, "along_the_path": {"before": {"eV_against_the_top_on_the_structures_mesh": -0.45, "parting_Ta1–C2_Å": 2.38, "bonded": "Ta to 2 N and 3 Ta; C to 1 Ta (×5); C to 2 Ta (×2); O to 2 Ta; O to 1 Ta"}, "top": {"eV_against_the_top_on_the_structures_mesh": 0.0, "parting_Ta1–C2_Å": 2.38, "bonded": "Ta to 2 N and 3 Ta; C to 1 N and 1 Ta; C to 1 Ta (×4); C to 2 Ta (×2); O to 2 Ta; O to 1 Ta"}, "after": {"eV_against_the_top_on_the_structures_mesh": -0.36, "parting_Ta1–C2_Å": 3.1, "bonded": "Ta to 2 N and 4 Ta; C to 1 N and 1 Ta; C to 2 Ta (×3); C to 1 Ta (×3); O to 2 Ta; O to 1 Ta"}}, "at_the_top": {"bonds_to_the_slab_Å": {"Ta1–N(s)": [2.11, 2.36], "Ta1–Ta(s)": [3.01, 3.03, 3.1], "C2–N(s)": [1.71], "C2–Ta(s)": [2.32], "C3–Ta(s)": [2.38], "C5–Ta(s)": [2.52], "C7–Ta(s)": [2.47], "C9–Ta(s)": [2.32], "C13–Ta(s)": [2.29, 2.4], "O14–Ta(s)": [2.14, 2.25], "C17–Ta(s)": [2.18, 2.3], "O18–Ta(s)": [2.12]}, "own_bonds_Å": {"Ta1–C2": 2.38, "C2–C3": 1.49, "C3–C5": 1.44, "C5–C7": 1.4, "C2–C9": 1.48, "C7–C9": 1.43, "Ta1–C11": 2.14, "C11–O12": 1.16, "Ta1–C13": 2.06, "C13–O14": 1.35, "Ta1–C15": 2.1, "C15–O16": 1.15, "Ta1–C17": 2.46, "C17–O18": 1.29}, "bader_charge_e": -2.04, "bader_charges_e": {"Ta1": 1.9, "C2": -0.15, "C3": -0.26, "C5": -0.15, "C7": -0.12, "C9": -0.2, "C11": 0.67, "O12": -1.09, "C13": -0.33, "O14": -1.14, "C15": 0.81, "O16": -1.09, "C17": -0.09, "O18": -1.12}, "work_function_eV": {"clean": 4.27, "with_it": 4.46}, "d_band_centre_of_the_bonded_atoms_when_clean_eV": 0.91, "largest_move_of_a_slab_atom_Å": 0.19, "wavenumbers_cm-1": "80i 38 38 52 88 101 120 134 147 178 193 242 257 301 305 341 349 363 369 382 393 395 397 407 437 456 460 495 568 571 606 750 764 785 806 810 880 923 1009 1058 1073 1083 1117 1234 1252 1295 1361 1417 1897 1982 3094 3121 3137 3168", "structure_Å": "Ta1 0.00 0.00 1.22; C2 -0.06 -2.37 1.45; C3 0.92 -3.49 1.37; H4 2.01 -3.38 1.40; C5 0.23 -4.72 1.67; H6 0.71 -5.69 1.79; C7 -1.13 -4.43 1.85; H8 -1.91 -5.17 2.05; C9 -1.35 -3.03 1.71; H10 -2.28 -2.53 1.95; C11 -0.77 1.82 2.04; O12 -1.20 2.68 2.70; C13 2.01 0.31 0.88; O14 3.01 1.20 0.69; C15 0.39 -0.30 3.27; O16 0.63 -0.45 4.38; C17 -2.37 -0.46 0.76; O18 -3.51 -0.50 1.38; Ta(s) -1.56 -0.79 -1.23; Ta(s) 1.85 -1.30 -0.90; N(s) -0.45 1.02 -0.86; Ta(s) 1.43 2.06 -0.48; N(s) -0.01 -1.65 -0.10; Ta(s) -0.64 -3.62 -0.42; Ta(s) 4.21 1.04 -1.21; Ta(s) -4.18 0.23 -0.49"}}, "notes": ["Whatever has over nine atoms other than H is in a wider cell than the rest. Each energy is taken against its own cell's clean slab."], "doubts": ["Some of these results are doubtful; see the notes after them."], "notes_on_the_results": {"doubts": ["Ta(cyclo[CCHCHCHCH])(CO)4* has a ring that lies on the slab, and holds its Ta by only one carbon, so it's well on the way to splitting."]}, "run_times": ["a search for a fragment's poses with the learned potential PET-MAD (186 atoms): 3,040 s on 16 vCPUs (Intel Xeon).", "a search for a step's saddles with the learned potential PET-MAD, 2 runs (186 atoms): 5,256 to 7,420 s each on 16 vCPUs (Intel Xeon).", "rev-vdW-DF2 search for a saddle and its ends in our DFT code, with the learned potential PET-MAD choosing the steps, 2 runs (186 atoms): 3,653 to 14,614 s each on 16 vCPUs (AMD EPYC).", "rev-vdW-DF2 relaxation of a slab in our DFT code (168 atoms): 202 s on 16 vCPUs (Intel Xeon).", "a run of our DFT code that needed more memory, 6 runs (168 to 186 atoms): 312 to 1,044 s each on 16 vCPUs (AMD EPYC, Intel Xeon).", "rev-vdW-DF2 single point on a slab in our DFT code, with a search for lower electronic states, 2 runs (168 to 186 atoms): 501 to 890 s each on 32 vCPUs (AMD EPYC).", "r²SCAN+rVV10 single point on a slab in our DFT code, with a search for lower electronic states, 2 runs (168 to 186 atoms): 523 to 1,000 s each on 16 vCPUs (AMD EPYC, Intel Xeon).", "optB88-vdW single point on a slab in our DFT code, with a search for lower electronic states, 2 runs (168 to 186 atoms): 288 to 496 s each on 16 vCPUs (Intel Xeon).", "RPBE single point on a slab in our DFT code, with a search for lower electronic states, 2 runs (168 to 186 atoms): 181 to 431 s each on 16 vCPUs (AMD EPYC, Intel Xeon).", "rev-vdW-DF2 single point on a slab in our DFT code, with a search for lower electronic states (168 atoms): 192 s on 16 vCPUs (AMD EPYC).", "searches for saddles and their ends with a learned potential, and not DFT (186 atoms): 23 s on one shared H100.", "rev-vdW-DF2 search for a saddle and its ends in our DFT code, with the learned potential PET-MAD choosing the steps (186 atoms): 4,254 s on 32 vCPUs (AMD EPYC).", "a run of our DFT code that needed more memory, 3 runs (186 atoms): 500 to 1,916 s each on 32 vCPUs (AMD EPYC).", "rev-vdW-DF2 force constants of an adsorbate by finite differences in our DFT code, 3 runs (186 atoms): 2,847 to 3,896 s each on 60 vCPUs (AMD EPYC, Intel Xeon)."]}